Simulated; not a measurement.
{"formula": "NbGa2Al", "space_group": "I-4m2", "property": "surface energy and work function", "of": {"face": "(1 0 1)", "terminations": ["half a plane of Ga, with Al at 0.87 Å beneath it as cut", "half a plane of Ga, with Ga at 0.87 Å and Nb at 1.74 Å beneath it as cut"]}, "method": {"name": "r²SCAN on a slab", "program": "dft", "known_error": "In our r²SCAN tests, work functions were 0.2 eV too low on average and up to 0.7 (37 faces of 16 crystals), and five elements' mean surface energies within 21% of measurement; compounds' are untested."}, "notes": ["The surface stress is rough: in our test on one face of a metal, it went from 0.8 to 1.9 N/m with the mesh and the thickness.", "The cut leaves half of one plane on each side, and a face that ends in a whole plane can have very different values.", "The cut breaks 22.2 Ga–Al (2.68 to 2.89 Å), 16.7 Nb–Ga (2.68 to 2.89 Å), 11.1 Ga–Ga (2.89 Å) and 5.6 Nb–Al (2.89 Å) bonds per nm², for the two new faces together.", "The slab's two sides differ, so its energy and stress are their means, and any pair of numbers is in the order of the terminations.", "The slab is bare and stoichiometric. A learned potential (PET-OMat) chose its cut and starting positions, from which r²SCAN relaxed it, with its middle held. A reconstruction may have been missed, and no other thickness was tried."], "values": {"mean_surface_energy_J_per_m2": 1.74, "work_function_eV": [4.46, 4.55], "mean_tensile_surface_stress_averaged_over_directions_N_per_m": 1.8, "outer_atoms_move_out_from_slab_middle_A": [{"Ga": -0.15}, {"Ga": -0.17}]}, "structure": {"cell": {"a": 3.796, "c": 8.698}, "sites": [["Nb", "2a", 0, 0, 0], ["Ga", "2b", 0, 0, 0.5], ["Ga", "2c", 0, 0.5, 0.25], ["Al", "2d", 0, 0.5, 0.75]], "relaxed_in": "r²SCAN", "starting_structure": "a calculated one from the Alexandria database", "slab": {"atoms": 32, "thickness_A": 13.9, "surface_cell": {"a": 5.11, "b": 7.41, "gamma": 108.0}}}, "ground_state": {"method": "r²SCAN", "program": "dft", "energy_above_hull_meV_per_atom": 0, "magnetic_order": "none"}, "notes_on_the_results": {"notes": ["Another cut of this face gives 1.93 J/m², as the mean of its two sides."]}, "run_times": {"this_property": ["The learned potential PET-OMat, first guess at the structure, which DFT may not use (4 atoms): 8 s on 4 vCPUs (AMD EPYC).", "The learned potential PET-OMat, screening and relaxations of candidate slabs, 3 runs (at most 112 atoms): from 17 s (1 face) to 60 s (13 faces) on 16 vCPUs, summing to 1.9 min.", "r²SCAN relaxation in a fixed cell, 4 runs (cell with vacuum): from 16 s (16 atoms, 100 k-points, 6 steps) to 56 s (32 atoms, 40 k-points, 6 steps) on 16 vCPUs (AMD EPYC), summing to 2.4 min.", "r²SCAN single point, 5 runs: from 20 s (16 atoms, 225 k-points, cell with vacuum) to 98 s (32 atoms, 88 k-points, cell with vacuum) on 16 vCPUs (AMD EPYC), summing to 3.6 min.", "r²SCAN single point, 3 runs (4 atoms): from 14 s (15×15×15 k-mesh) to 77 s (3,509 k-points) on 4 vCPUs, summing to 2.0 min.", "Together these used 2.2 vCPU-hours.", "These runs were for 4 cuts of its faces together."]}}